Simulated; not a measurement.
{"formula": "VP2O7", "space_group": "P-1", "property": "band gap", "method": {"name": "HSE06, without phonons or spin–orbit coupling", "program": "dft", "known_error": "In our tests on seven magnetic oxides of Ti or V, HSE06's gap was 0.9 to 2.2 eV wider than the measured one."}, "notes": ["Whether the gap is direct is judged in the zone of the magnetic cell, which is twice as large as the crystal's primitive cell and folds its bands.", "Excitations within a partly filled d shell can absorb light far below this gap.", "The remaining notes are on the crystal's structure and ground state.", "r²SCAN+U can choose the wrong magnetic order, or give one to a crystal that really has none.", "A U can give moments to a compound with one d electron that really has none, as it does the metal SrVO₃, and VO₂, whose ions really pair."], "caution": "The crystal's structure or ground state is in some doubt; see the notes after the results.", "structure": {"cell": {"a": 5.112, "b": 6.616, "c": 7.929, "alpha": 69.7, "beta": 87.49, "gamma": 88.11}, "sites": [["V", "2i", 0.2372, 0.2013, 0.2295], ["P", "2i", 0.2411, 0.1068, 0.6708], ["P", "2i", 0.2849, 0.4678, 0.8022], ["O", "2i", 0.0371, 0.9485, 0.2567], ["O", "2i", 0.0881, 0.6498, 0.7408], ["O", "2i", 0.2031, 0.2966, 0.9829], ["O", "2i", 0.2735, 0.1185, 0.4754], ["O", "2i", 0.2843, 0.3484, 0.6587], ["O", "2i", 0.4378, 0.461, 0.1981], ["O", "2i", 0.447, 0.9631, 0.7866]], "relaxed_in": "r²SCAN+U (U = 1 eV on V)", "starting_structure": "a calculated one from the Alexandria database"}, "values": {"band_gap_eV": 2.91, "gap_type": "indirect", "least_direct_gap_eV": 2.96, "sizes_of_the_largest_moments_within_atomic_spheres_μB": {"V": 0.79}}, "ground_state": {"method": "r²SCAN+U", "program": "dft", "energy_above_hull_meV_per_atom": 0, "band_gap_eV": 1.26, "magnetic_order": "antiferromagnetic", "kind_of_order_is_decided_in_this_method": false}, "notes_on_the_results": {"notes": ["The remaining notes are on the crystal's structure and ground state.", "The magnetic order is undecided, since the lowest states are too close to rank with confidence.", "The gap depends on the order: in r²SCAN+U and on the same k-points, another state, with a net moment of 1.0 μB per formula unit, has a gap that is 0.29 eV narrower."]}, "run_times": {"this_property": ["HSE06 single point with band energies (40 atoms, 18 k-points, bands at 8 k-points, spin-polarised): 65 s on 32 vCPUs (AMD EPYC)."]}}